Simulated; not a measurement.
{"step": "Rh(acac)(CO)2* → Rh(CH3C(O)CHC(CH2)O)(CO)2* + H*", "covered_by": "H*, 8 in the cell, or 5.1 a nm²", "abbreviations": {"acac": "acetylacetonate, C5H7O2"}, "face": "Rh(111)", "about": "Part of a network of reactions for the thermal atomic layer deposition of Rh on itself. The slab was cut from the crystal at rev-vdW-DF2's lattice (a = 3.811 Å), and is 6.6 Å thick, with its lowest 50% of atoms held. In rev-vdW-DF2's tests of this slab with Cl, CO and an adatom, a finer k-mesh than the energies' moved an energy of adsorption by up to 0.01 eV (0.6%), a wider cell (where the site was the same) by 0.04 eV (2.1%), and more held layers by 0.06 eV (3.0%), where the percentages are of those energies' mean size. The clean slab has no moment in rev-vdW-DF2, but r²SCAN+rVV10 has a magnetic state that is 3 meV an atom lower, which isn't used.", "method": "Plane-wave PAW DFT in our DFT code. rev-vdW-DF2 made the structures and vibrations, from starts that learned potentials proposed, and r²SCAN+rVV10, optB88-vdW and RPBE are single points on those structures. optB88-vdW is close kin to rev-vdW-DF2, so their agreement shows little. RPBE has no dispersion, so it binds large fragments too weakly, to the slab and to each other. A star marks what is adsorbed. Energies are electronic, with no zero-point energy unless they say so. PET-MAD ran with D3 dispersion. The slab is Rh100, with its lowest 50 atoms held, in a cell of 1.57 nm² by 25 Å, with a dipole correction. Its k-mesh is 2×2 shifted for structures and 3×3 for energies, which are extrapolated from a Gaussian smearing of 0.2 eV. Each energy had a search for lower electronic states. rev-vdW-DF2's also tested for a magnet, and the other methods have spin only where it found one. In a bond or a structure the slab's atoms are marked (s) and the layer's (l), and z is from the slab's highest atom under the layer alone. Atoms count as bonded within 1.22 times the sum of their covalent radii plus 0.1 Å, and hollows of different stacking aren't told apart. Wavenumbers are with the slab held still, so by the reduced mass the stretch of a bond to one of its atoms is too low, by up to about half where that atom is much the lighter. The layer is held still too, so the stretch of a heavy atom's bond to one of its light atoms can be several times too low. The layer's copies are spectators, and whatever the equation names is added to them. Every structure has that same count, which stay whole on the slab but are arranged anew, and its energy is taken against the layer alone, as its own search arranged it, which needn't be the lowest way. What is added can squeeze the spectators into the rest of a small cell, which can cost more than on a wide face at this coverage. Only a metal atom that is added, bare or in a complex, may bond to spectators, and not if one of its ligands is their like. Any other bond to one counts as another species, and so as another step. Whether such a layer would form, or last at a process's temperature, isn't tested here. Each reactant and product is at its lowest found, in a cell of its own with the whole layer. But Rh(acac)(CO)2* was sought by landing the free molecule, so a lower form may lie behind a barrier. A path may pass through such a form, and the values still count from the given one.", "the_layer_alone_in_rev-vdW-DF2": {"copies_by_their_bonds": {"H to 3 Rh": 8}}, "search": "The learned potential PET-MAD began 18 scans and 40 guesses with the bonds half made, tried tops in 64 further arrangements of the spectators, and refined the lowest. DFT tried 3 of its lowest paths, and a lower one may exist. Moves between sites, of the spectators too, are taken to be faster than the step.", "known_errors": ["Against 15 barriers of small molecules on Ru, Rh, Ir and NiAl, derived from measurements (three are those of functionals that match molecular beams, one of them RPBE), the mean absolute error was 0.41 eV (46% of the mean size) in rev-vdW-DF2, 0.50 (55%) in r²SCAN+rVV10, 0.35 (39%) in optB88-vdW and 0.16 (18%) in RPBE. On average rev-vdW-DF2 put the 7 from the gas 0.56 eV (77%) too low, the 5 splittings on the surface 0.29 eV (31%) too low and the 3 recombinations 0.28 eV (22%) too high. In rev-vdW-DF2, 29 differences between them of over 0.2 eV (0.87 on average) were 58% off, and 86% had the right sign. So rev-vdW-DF2 missed our pass mark (0.2 eV and 25%, with differences under 50% off and 85% right in sign). RPBE met it. Trends between faces are barely tested. No measured case had a halogen, a precursor or a large ligand, or was on Mo or a silicide.", "In all 26 whole reactions that were checked against tabulated enthalpies (of metal halides, carbonyls and RuO₄), all four methods put the way from the gaseous precursor to the film too far uphill, by a mean 1.6 to 1.9 eV a molecule (47% to 57% of the mean size). Their spread doesn't show this error, and how it's shared among the steps is unknown.", "That check is of clean faces. Among spectators only two values were checked, water's binding among O on Ru and CO's barrier to burning among O on Rh (with 0.44 of a layer, against the measured 0.5), and the mean absolute error was 0.18 eV (20% of the mean size) in rev-vdW-DF2, 0.33 (37%) in r²SCAN+rVV10, 0.18 (21%) in optB88-vdW and 0.27 (30%) in RPBE. These are too few for a pass.", "A lower arrangement may exist. A fragment that is no step's reactant has seldom had such a start.", "Of 161 random states and tops on covered faces, a search twice as long from another seed found one lower by over 0.1 eV for 29 (18%), by 1.12 eV at most, and only a higher one for 25. It found one for 1 of the 2 that had none.", "In 14 random cases with no spin in the narrower cells, VASP's r²SCAN+rVV10 gave the saddles' heights over their two ends within 0.008 eV of this program's on average (1.0% of their mean size), and 0.04 eV at worst."], "outcome": "The top is a saddle that was converged on DFT's forces, with a negative curvature along its mode. DFT relaxations from its two sides gave the structures before and after it. Those could stop at 0.05 eV/Å, so either may be a shelf and no true minimum.", "top_above_the_reactants_eV": {"covered": {"rev-vdW-DF2": 0.35, "r²SCAN+rVV10": 0.29, "optB88-vdW": 0.48, "RPBE": 0.62, "range": "0.33 eV, 76% of their mean size (0.19 eV without RPBE)"}, "clean": {"rev-vdW-DF2": 0.35, "r²SCAN+rVV10": 0.33, "optB88-vdW": 0.43, "RPBE": 0.42}}, "top_above_the_free_molecule_eV": {"covered": {"rev-vdW-DF2": -2.82, "r²SCAN+rVV10": -3.53, "optB88-vdW": -2.73, "RPBE": -0.05, "range": "3.48 eV, 152% of their mean size (0.80 eV without RPBE)", "signs": "agree"}, "clean": {"rev-vdW-DF2": -2.92, "r²SCAN+rVV10": -3.62, "optB88-vdW": -2.84, "RPBE": -0.25}}, "rise_of_the_top_from_the_clean_face_eV": {"rev-vdW-DF2": 0.11, "r²SCAN+rVV10": 0.09, "optB88-vdW": 0.11, "RPBE": 0.2, "range": "0.11 eV, 86% of their mean size (0.02 eV without RPBE)", "signs": "agree"}, "entrance": "PET-MAD pressed the molecule through the layer onto the slab and lifted it off in several ways, and DFT relaxed only the highest point of the lowest one or two, with the height of its centre held and springs that keep its bonds from stretching far, which can raise it. A point whose layer then moved by over 0.8 Å is passed over, so the easiest way in may be lower. It lay 2.9 Å from the slab, and at -0.90 eV against the free molecule in rev-vdW-DF2. So no clear barrier over the gas was seen, but the potential may hide one further in.", "rates": {"about": "By transition-state theory, at kT/h over the highest in free energy of the top and the two sides, with no tunnelling, diffusion or count of equivalent paths. Where two fragments meet, a constant is per site, and is to be multiplied by both coverages. The adsorbate's atoms vibrate harmonically on a rigid slab, with imaginary modes and those under 50 cm⁻¹ raised to that, which understates the entropy of what is loosely bound. They leave out the layer's own vibrations and the entropy of its arrangements. The products apart have no energy here, so no rise to them is counted.", "°C": [200, 300, 400], "forward": {"rev-vdW-DF2_zero_point_change_to_the_top_eV": -0.16, "rev-vdW-DF2_prefactor_over_the_top_at_300_°C_per_s": "1.2e+12", "log10_rate_constant_per_s": {"rev-vdW-DF2": [10.0, 10.4, 10.6], "r²SCAN+rVV10": [10.6, 10.9, 11.1], "optB88-vdW": [8.6, 9.2, 9.7], "RPBE": [7.2, 8.0, 8.7], "range": [3.4, 2.9, 2.4], "range_without_RPBE": [2.0, 1.7, 1.4]}}, "from_the_gas": {"about": "Of an ideal gas that is trapped at every collision, and then either leaves or takes this step, on 15 sites a nm². It assumes a free way to where the path begins, which may be a ready hole in the layer, so the real chance may be orders of magnitude lower.", "collisions_per_site_and_s_at_10_Pa": [5000.0, 4600.0, 4200.0], "log10_chance_per_collision_if_the_way_in_is_free": {"rev-vdW-DF2": [0.0, 0.0, 0.0], "r²SCAN+rVV10": [0.0, 0.0, 0.0], "optB88-vdW": [0.0, 0.0, 0.0], "RPBE": [-5.0, -5.2, -5.4], "range": [5.0, 5.2, 5.4], "range_without_RPBE": [0.0, 0.0, 0.0]}}}, "in_rev-vdW-DF2": {"apart": {"Rh(acac)(CO)2*": "Rh to 3 Rh; C to 1 Rh (×3)", "H*": "H to 3 Rh"}, "along_the_path": {"before": {"eV_against_the_top_on_the_structures_mesh": -0.38, "parting_C11–H13_Å": 1.1, "bonded": "Rh to 3 Rh; C to 1 Rh (×3)"}, "top": {"eV_against_the_top_on_the_structures_mesh": 0.0, "parting_C11–H13_Å": 1.42, "bonded": "Rh to 3 Rh; C to 1 Rh (×5); H to 1 Rh"}, "after": {"eV_against_the_top_on_the_structures_mesh": -0.39, "parting_C11–H13_Å": 2.19, "bonded": "Rh to 3 Rh; C to 1 Rh (×4); H to 3 Rh"}}, "at_the_top": {"bonds_to_the_slab_Å": {"Rh1–Rh(s)": [2.53, 2.67, 2.78], "C8–Rh(s)": [2.2], "C10–Rh(s)": [2.48], "C11–Rh(s)": [2.32], "H13–Rh(s)": [1.73], "C16–Rh(s)": [1.95], "C18–Rh(s)": [1.95]}, "own_bonds_Å": {"C2–C6": 1.5, "Rh1–O7": 2.12, "C6–O7": 1.27, "C6–C8": 1.45, "C8–C10": 1.48, "C10–C11": 1.47, "Rh1–O15": 2.09, "C10–O15": 1.29, "Rh1–C16": 2.03, "C16–O17": 1.18, "Rh1–C18": 2.05, "C18–O19": 1.18}, "bader_charge_e": -0.34, "bader_charges_e": {"Rh1": 0.64, "C2": 0.01, "C6": 0.78, "O7": -1.08, "C8": -0.11, "C10": 0.73, "C11": -0.11, "O15": -1.07, "C16": 0.84, "O17": -1.08, "C18": 0.84, "O19": -1.07}, "work_function_eV": {"the_layer_alone": 5.48, "with_it": 5.1}, "wavenumbers_cm-1": "720i 51 60 69 84 94 103 139 148 155 167 208 217 226 237 249 273 292 367 383 391 393 414 434 443 457 489 537 568 647 658 791 875 906 926 979 996 1062 1067 1151 1216 1335 1350 1387 1398 1405 1422 1453 1537 1811 1827 2928 2992 2999 3019 3038 3074", "to_the_nearest_spectators_Å": ["H9–H(l) 2.72", "H13–H(l) 2.85", "H13–H(l) 2.89"], "structure_Å": "Rh1 0.00 0.00 2.12; C2 -4.12 -1.07 3.24; H3 -4.11 -0.96 4.34; H4 -5.07 -0.70 2.85; H5 -4.01 -2.14 3.01; C6 -2.95 -0.30 2.69; O7 -1.82 -0.89 2.73; C8 -3.14 1.05 2.24; H9 -4.13 1.46 2.49; C10 -2.07 2.06 2.41; C11 -2.44 3.48 2.40; H12 -3.49 3.69 2.64; H13 -2.31 4.33 1.28; H14 -1.73 4.09 2.97; O15 -0.86 1.78 2.79; C16 0.75 -1.88 2.02; O17 1.10 -2.60 2.89; C18 1.85 0.87 2.12; O19 2.47 1.22 3.06; Rh(s) 0.51 -1.66 0.10; Rh(s) -0.85 0.73 -0.15; Rh(s) 1.84 0.76 0.17; Rh(s) -3.51 0.72 0.09; Rh(s) -2.20 3.05 0.13; H(l) -6.21 2.31 0.96; H(l) 0.50 4.63 0.95; H(l) -3.53 6.93 0.96"}}, "run_times": ["a search for a fragment's layers with the learned potential PET-MAD (137 atoms): 1,607 s on 16 vCPUs (AMD EPYC).", "anneals by molecular dynamics, and relaxations with a learned potential, and not DFT (108 atoms): 67 s on one shared H100.", "relaxations with a learned potential, and not DFT (108 atoms): 1 s on one shared H100.", "rev-vdW-DF2 relaxation of a slab in our DFT code, 4 runs (108 atoms): 54 to 100 s each on 16 vCPUs (AMD EPYC, Intel Xeon).", "rev-vdW-DF2 single point on a slab in our DFT code, with a search for lower electronic states, 4 runs (108 to 127 atoms): 47 to 1,174 s each on 16 vCPUs (AMD EPYC).", "a search for a fragment's poses with the learned potential PET-MAD (119 atoms): 940 s on 16 vCPUs (AMD EPYC).", "a search for a step's saddles with the learned potential PET-MAD, 2 runs (119 to 127 atoms): 871 to 1,053 s each on 16 vCPUs (AMD EPYC).", "a search for a fragment's poses among spectators with the learned potential PET-MAD (127 atoms): 1,590 s on 16 vCPUs (AMD EPYC).", "rev-vdW-DF2 search for a saddle and its ends in our DFT code, with the learned potential PET-MAD choosing the steps (127 atoms): 1,525 s on 16 vCPUs (AMD EPYC).", "r²SCAN+rVV10 single point on a slab in our DFT code, with a search for lower electronic states, 2 runs (108 to 127 atoms): 342 to 353 s each on 16 vCPUs (AMD EPYC).", "optB88-vdW single point on a slab in our DFT code, with a search for lower electronic states, 2 runs (108 to 127 atoms): 99 to 118 s each on 16 vCPUs (AMD EPYC).", "RPBE single point on a slab in our DFT code, with a search for lower electronic states, 2 runs (108 to 127 atoms): 66 to 103 s each on 16 vCPUs (AMD EPYC).", "rev-vdW-DF2 force constants of an adsorbate by finite differences in our DFT code, 4 runs (127 atoms): 793 to 1,197 s each on 16 vCPUs (AMD EPYC)."]}